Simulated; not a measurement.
{"formula": "Ba2SiSe4", "space_group": "P2_1/m", "property": "point defect", "of": {"defect": "N on Se's site", "site": ["Se", "4f", 0.0112, 0.5052, 0.277]}, "method": {"name": "HSE06 supercell at one k-point, with the atoms held where r²SCAN+rVV10 left them after a search in PBEsol, and corrected for its size", "program": "VASP 6.6.1, with our DFT code for the band gap and the permittivities, and pydefect 0.10.1 for the correction", "known_error": "Only two deep acceptors' levels were checked, which were 0.06 and 0.13 eV deeper than measured; it binds localised holes less deeply than our study in r²SCAN, by up to 2 eV in the widest gaps."}, "notes": ["Only the nearest neighbours are listed, so longer bonds may be left out.", "The remaining notes are on the crystal's structure and ground state.", "The gap in r²SCAN+rVV10 is typically 20 to 30% too narrow, by our tests."], "caution": "Some of these results are doubtful; see the notes after them.", "values": {"host_band_gap_eV": 3.25, "stable_charges": [0, -1], "further_charges_may_be_stable": true, "transition_levels": [{"charges": "0/-1", "above_valence_band_eV": 0.76, "below_conduction_band_eV": 2.49}]}, "structure": {"cell": {"a": 6.878, "b": 7.03, "c": 9.194, "beta": 109.24}, "sites": [["Ba", "2e", 0.2088, 0.25, 0.0415], ["Ba", "2e", 0.2956, 0.25, 0.5813], ["Si", "2e", 0.8007, 0.25, 0.2148], ["Se", "2e", 0.589, 0.25, 0.3595], ["Se", "2e", 0.6444, 0.25, 0.9534], ["Se", "4f", 0.0112, 0.5052, 0.277]], "relaxed_in": "r²SCAN+rVV10", "starting_structure": "a calculated one from the Materials Project"}, "ground_state": {"method": "r²SCAN+rVV10", "program": "our DFT code", "energy_above_hull_meV_per_atom": 0, "magnetic_order": "none"}, "notes_on_the_results": {"notes": ["Charges from +1 to −1 were calculated, in a supercell of 56 atoms whose images lie 11.8 Å apart. There, at one mean-value k-point, away from Γ, VASP relaxed twelve defect structures with PBEsol, and then, with r²SCAN+rVV10, the best at each charge that the defect held. A relaxation stops, often at its first step in the second functional, once it is predicted to gain under 4 meV more in the first or 8 meV in the second, and that gain is counted. One that runs out of steps may have up to 50 meV left. The size correction (after Kumagai and Oba) uses a static permittivity of 10.3 to 18.2 by axis. Of three sites it is on the one that is lowest at a charge of −1, by 0.41 and 0.56 eV in PBEsol. Its other charges were started only there, and on another site its levels may differ.", "VASP then ran HSE06 on three of the defect's structures and on the perfect cell, with the atoms held. Those are the states that were stable in r²SCAN or might become so, and the hybrid hasn't tested any other charge. The valence-band top is the perfect cell's highest level, moved by r²SCAN's step from its k-point to the true top, and the gap of 3.2 eV is HSE06's by our DFT code.", "As the Fermi level rises through the gap, the defect's charge goes from 0 to −1. (0/−1) lies 0.76 eV above the valence-band top and 2.49 eV below the conduction-band bottom. No positive state was found to be stable in the gap (but no starting structure put a second hole into the first one's distortion).", "Counting from the valence-band top, the study from r²SCAN+rVV10's energies, in the same gap, has (0/−1) at 0.90 eV. That study's energy at a charge of 0 isn't plain r²SCAN's, whose self-interaction tends to spread a carrier. The trapped hole's energy is taken from its orbital, as calculated in the same structure without that carrier.", "At a charge of −1, it has 1 Si at 1.66 Å, where Se had 1 Si at 2.26 Å, and lies 0.5 Å off the site. At a charge of 0, with one unpaired electron and 75% of the atoms' spin on one N, it has 1 Si at 1.69 Å, where Se had 1 Si at 2.26 Å, and lies 0.7 Å off the site.", "With self-interaction taken out, the study in r²SCAN traps a hole 0.90 eV from the valence-band top, at a charge of 0. Methods can differ by half an eV or more on such a carrier, even on one structure.", "HSE06 often makes so wide a gap too narrow, by a few tenths of an eV or, in the widest, by over 2 eV, so levels may lie further from one edge or both than is given, and one just inside the true gap may be missed.", "The remaining notes are on the crystal's structure and ground state.", "Learned potentials relaxed some other structures of this formula and put them higher, and DFT didn't calculate them, so one may still be lower."]}, "run_times": {"this_property": ["Our DFT code, r²SCAN single point, 2 runs (14 atoms): 5 s (24 k-points) and 21 s (96 k-points) on 4 vCPUs.", "Our DFT code, r²SCAN single point with band energies, 4 runs (14 atoms): from 14 s (24 k-points, bands at 11 k-points) to 31 s (24 k-points, bands at 75 k-points) on 4 vCPUs, summing to 90 s.", "Our DFT code, HSE06 single point with band energies (14 atoms, 24 k-points, bands at 1 k-point): 2.8 min on 16 vCPUs (AMD EPYC).", "Our DFT code, r²SCAN DFPT Γ-point phonons, permittivity and Born charges with their ground state (14 atoms, 36 k-points, 96-point k-mesh for the density and further k-points of its own for the field's response): 2.9 min on 16 vCPUs (AMD EPYC).", "pydefect, finite-size charge corrections, 21 runs: 2 to 4 s each on 4 vCPUs, summing to 50 s.", "Its runs, timed or not, include those on the perfect crystal, and the semilocal search for the defect's structures."]}}